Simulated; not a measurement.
{"formula": "Ba2CoNbO6", "space_group": "I4/mmm", "property": "magnetic ground state among collinear orders", "method": {"name": "r²SCAN+U (U = 2.3 eV on Co)", "program": "dft", "known_error": "On oxides and halides with a U in our tests, it told rightly whether a magnet has a net moment or is an antiferromagnet in 158 of 184, missed measured ordered moments by 0.3 μB on average, and gave an order to 10 of 11 that really have none. Its competing phases and elements may have used any of our builds. Put on one zero, their energies agreed within 0.13 meV per atom in nine of ten, but about one magnetic run in fifty ended in another state."}, "notes": ["The moments are spins alone, and a site's is that within a sphere whose radius is about 0.4 of its atom's shortest bond.", "A label such as O1 counts that element's sites, in the structure's order.", "In our tests on oxides, the gap in r²SCAN with a U missed measured ones by 0.5 eV on average, and was about as often too wide as too narrow.", "With a U, an order of the d orbitals can distort a crystal far more than it really does."], "caution": "Some of these results are doubtful; see the notes after them.", "values": {"magnetic_order": "antiferromagnetic", "kind_of_order_is_decided_in_this_method": false, "net_moment_μB_per_formula_unit": 0.0, "site_moments_μB": {"Co": [2.98, -2.98], "O1": [0.17, -0.17], "O2": [0.07, -0.07]}, "list_of_orders": [{"order": "the ground state's order (spins opposed in half of the Co–Co pairs at 5.70 Å and half at 5.81 Å)", "energy_meV_per_magnetic_atom": -29}, {"order": "spins opposed in half of the Co–Co pairs at 5.70 Å and all at 5.81 Å", "energy_meV_per_magnetic_atom": -1.8}, {"order": "spins opposed in all of the Co–Co pairs at 5.70 Å and none at 5.81 Å", "energy_meV_per_magnetic_atom": -1.4}, {"order": "parallel spins", "energy_meV_per_magnetic_atom": 0}]}, "structure": {"cell": {"a": 5.812, "c": 7.888}, "sites": [["Ba", "4d", 0, 0.5, 0.25], ["Co", "2a", 0, 0, 0], ["Nb", "2b", 0, 0, 0.5], ["O", "4e", 0, 0, 0.2416], ["O", "8h", 0.259, 0.259, 0]], "relaxed_in": "r²SCAN+U (U = 2.3 eV on Co)", "starting_structure": "a calculated one from the Materials Project"}, "ground_state": {"method": "r²SCAN+U", "program": "dft", "energy_above_hull_meV_per_atom": 27}, "notes_on_the_results": {"notes": ["By their coarse meshes of k-points, the list's energies can be several meV off.", "The crystal's relaxation began in space group Fm-3m with 10 atoms in the primitive cell, and didn't keep that symmetry.", "The crystal lies 27 meV per atom above another structure of this formula, one built by analogy with a form of Ba₂CrNbO₆, in space group P6_3/mmc.", "Spins are opposed in half of the Co–Co pairs at 5.70 Å and in half at 5.81 Å. The spins form alternating (101) layers, 4.7 Å apart. In the usual cubic axes of the undistorted crystal, they are (111) layers.", "This is the lowest state found from five collinear starts. The list's distances and energies, per Co, are from rougher runs with fewer k-points, on the structure relaxed from parallel spins. With the full k-points, and relaxed only where that promised a gain, this state lies 29 meV per Co below parallel spins. Relaxing this order promised next to no gain, so its structure is the one to which the parallel start relaxed. The list leaves out the state without moments, which lies at +682.", "The electrons with a U may settle in several states, and this is the lowest that a search found in this cell. The orbitals with a U have less symmetry than the starting structure, and the atoms were free to follow. A run that starts from free atoms' orbitals, with high parallel spins, ends instead in a metal. That lies 60 meV per atom above the lowest state that a search of the orbitals finds, with both on a starting guess that a learned potential had relaxed and DFT hadn't."]}}